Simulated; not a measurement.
{"formula": "Fe3B2", "space_group": "P4/mbm", "property": "phonon spectrum", "method": {"name": "harmonic phonons by finite displacements in r²SCAN", "program": "The DFT code for the forces and phonopy 4.13 for the interpolation, with our own scripts for the force constants and sums", "known_error": "In our tests on crystals that r²SCAN makes magnetic metals, the highest optical frequency at Γ, without any longitudinal shift, was typically 4% from the measured one and at worst 19% (12 crystals), but it gave a stable ferromagnet (hcp Co) a large imaginary mode in two programs."}, "notes": ["The force constants are from frozen waves at 7 distinct wavevectors, on a superlattice that is at least 11 Å across.", "The electrons are smeared by 0.15 eV, which weakens any anomaly that comes from the Fermi surface.", "The sums over the modes are given whether or not the crystal survives to each temperature, and leave out anharmonicity, thermal expansion, the electrons' part and the spins' part.", "The k-points can move a metal's low modes far: in our tests a denser mesh raised one by half in one metal, and made a large imaginary one real in another.", "An instability that the Fermi surface causes between the calculated wavevectors could be missed, as could a weak one to a uniform strain.", "The Debye temperature is that of a Debye spectrum with the same mean frequency, and can lie far from the usual one, which rests on the sound waves.", "The dispersion's lines are in the reciprocal axes of the conventional cell, and run from Γ up to the wave that doubles the primitive cell. A point with * is interpolated, which is least sure for the lowest branches, and can make a real mode imaginary.", "The remaining notes are on the crystal's structure and ground state.", "r²SCAN can give a metal moments that are too large, or that the real one lacks, and can choose the wrong order."], "values": {"has_imaginary_modes": false, "highest_frequency_cm-1": 739, "optical_frequencies_at_gamma_cm-1": [171, 217, 221, 221, 228, 232, 232, 238, 249, 263, 283, 283, 284, 318, 318, 486, 488, 491, 491, 505, 505, 546, 548, 564, 564, 696, 739], "frequencies_at_zone_boundary_cm-1": {"X": [131, 131, 143, 143, 204, 204, 218, 218, 236, 236, 242, 242, 261, 261, 294, 294, 316, 316, 484, 484, 489, 489, 516, 516, 540, 540, 558, 558, 719, 719], "M": [169, 169, 180, 180, 183, 183, 198, 198, 238, 238, 256, 256, 271, 271, 301, 301, 304, 304, 484, 484, 490, 490, 492, 492, 546, 546, 566, 566, 720, 720], "Z": [182, 212, 212, 213, 216, 235, 248, 248, 249, 249, 261, 261, 266, 274, 295, 295, 309, 317, 486, 486, 498, 501, 506, 532, 540, 540, 550, 550, 683, 693], "A": [187, 187, 221, 221, 226, 226, 242, 242, 242, 242, 264, 264, 269, 269, 289, 289, 327, 327, 478, 478, 510, 510, 518, 518, 536, 536, 541, 541, 691, 691], "R": [191, 191, 219, 219, 222, 222, 242, 242, 247, 247, 257, 257, 282, 282, 295, 295, 318, 318, 489, 489, 517, 517, 521, 521, 533, 533, 541, 541, 691, 691]}, "dispersion_cm-1": {"(ζ, 0, 0)": {"ζ = 0": [0, 0, 0, 171, 217, 221, 221, 228, 232, 232, 238, 249, 263, 283, 283, 284, 318, 318, 487, 488, 491, 491, 505, 505, 546, 548, 564, 564, 696, 739], "ζ = 1/4*": [69, 77, 117, 171, 195, 203, 222, 233, 234, 236, 237, 254, 262, 269, 285, 300, 310, 320, 485, 487, 489, 492, 508, 509, 543, 553, 555, 563, 701, 734], "ζ = 1/2": [131, 131, 143, 143, 204, 204, 218, 218, 236, 236, 242, 242, 261, 261, 294, 294, 316, 316, 484, 484, 489, 489, 516, 516, 540, 540, 558, 558, 719, 719]}, "(ζ, ζ, 0)": {"ζ = 0": [0, 0, 0, 171, 217, 221, 221, 228, 232, 232, 238, 249, 263, 283, 283, 284, 318, 318, 487, 488, 491, 491, 505, 505, 546, 548, 564, 564, 696, 739], "ζ = 1/4*": [101, 107, 157, 182, 186, 196, 211, 213, 237, 237, 243, 260, 264, 266, 295, 297, 309, 316, 483, 488, 490, 490, 498, 513, 543, 543, 558, 568, 706, 730], "ζ = 1/2": [169, 169, 180, 180, 183, 183, 198, 198, 238, 238, 256, 256, 271, 271, 301, 301, 304, 304, 484, 484, 490, 490, 492, 492, 546, 546, 566, 566, 720, 720]}, "(0, 0, ζ)": {"ζ = 0": [0, 0, 0, 171, 217, 221, 221, 228, 232, 232, 238, 249, 263, 283, 283, 284, 318, 318, 487, 488, 491, 491, 505, 505, 546, 548, 564, 564, 696, 739], "ζ = 1/4*": [139, 139, 181, 196, 205, 229, 229, 229, 230, 252, 252, 266, 276, 276, 279, 303, 307, 307, 495, 495, 500, 515, 515, 516, 522, 524, 556, 556, 688, 714], "ζ = 1/2": [182, 212, 212, 213, 216, 235, 248, 248, 249, 249, 261, 261, 266, 274, 295, 295, 309, 317, 486, 486, 498, 501, 506, 532, 540, 540, 550, 550, 683, 693]}}, "density_of_states": {"bin_width_cm-1": 40, "percent_of_modes": [0, 0, 1, 3, 8, 16, 18, 14, 0, 0, 0, 0, 18, 14, 1, 0, 0, 6, 1]}, "mean_frequency_cm-1": 364, "mean_frequency_by_element_cm-1": {"Fe": 250, "B": 535}, "debye_temperature_of_the_mean_frequency_K": 698, "widest_gap_cm-1": 151, "branch_groups": [{"branches": 18, "range_cm-1": [0, 327], "kinetic_energy_percent": {"Fe": 97}}, {"branches": 10, "range_cm-1": [478, 568], "kinetic_energy_percent": {"B": 94}}, {"branches": 2, "range_cm-1": [683, 739], "kinetic_energy_percent": {"B": 99}}], "zero_point_energy_meV_per_atom": 67.6, "vibrational_free_energy_meV_per_atom": {"50 K": 68, "100 K": 67, "200 K": 60, "298 K": 47, "600 K": -32, "1000 K": -191}, "vibrational_entropy_J_per_K_mol_atoms": {"50 K": 0.3, "100 K": 2.7, "200 K": 10.0, "298 K": 16.9, "600 K": 31.9, "1000 K": 44.0}, "isochoric_heat_capacity_J_per_K_mol_atoms": {"50 K": 1.2, "100 K": 6.5, "200 K": 14.9, "298 K": 19.1, "600 K": 23.2, "1000 K": 24.3}, "isochoric_specific_heat_at_298_K_J_per_g_K": 0.505, "mean_on_site_force_constant_N_per_m": {"Fe": 222, "B": 188}, "rms_displacement_along_one_axis_at_298_K_Å": {"Fe": 0.055, "B": 0.066}, "rms_displacement_along_one_axis_at_0_K_Å": {"Fe": 0.036, "B": 0.056}, "rms_displacement_by_axis_at_298_K_Å": {"Fe": {"c": 0.055, "perpendicular to c": 0.055}, "B": {"c": 0.068, "perpendicular to c": 0.064}}}, "structure": {"cell": {"a": 5.525, "c": 2.896}, "sites": [["Fe", "2a", 0, 0, 0], ["Fe", "4h", 0.1757, 0.6757, 0.5], ["B", "4g", 0.3848, 0.8848, 0]], "relaxed_in": "r²SCAN", "starting_structure": "a calculated one from the Open Quantum Materials Database"}, "ground_state": {"method": "r²SCAN", "program": "dft", "energy_above_hull_meV_per_atom": 0, "magnetic_order": "ferromagnetic"}, "notes_on_the_results": {"notes": ["The zone's boundary is listed only where a wave doubles the cell. The softest mode there has 92% of its kinetic energy on Fe, and moves the atoms mostly perpendicular to c. Fe moves furthest.", "The forces are those of its calculated ferromagnetic order at 0 K."]}, "run_times": {"this_property": ["r²SCAN single point, 34 runs (spin-polarised): from 17 s (10 atoms, 1,536 k-points) to 11 min (40 atoms, 384 k-points) on 16 vCPUs, summing to 2.0 h.", "phonopy, phonon spectrum and thermal properties from given force constants (10 atoms): 2 s on 4 vCPUs (AMD EPYC).", "phonopy, phonon density of states from given force constants (10 atoms): 2 s on 4 vCPUs (AMD EPYC).", "phonopy, phonon dispersion from given force constants (10 atoms): 2 s on 4 vCPUs (AMD EPYC).", "Together these used 32 vCPU-hours."]}}